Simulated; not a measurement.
{"formula": "BaCu2(AsO4)2", "space_group": "P-1", "property": "magnetic ordering temperature, exchange couplings and magnons", "method": {"name": "r²SCAN+U (U = 3 eV on Cu) fit to collinear orders' energies, with a classical Monte Carlo", "program": "The DFT code and UppASD 6.0.2", "known_error": "Our tests had too few crystals with such spins to give its error."}, "notes": ["The couplings are from the energies of collinear orders, with the relaxed crystal held. 24 runs were made, in cells of up to 26 atoms. The k-meshes have 24 to 48 points.", "The magnons are from linear spin-wave theory without anisotropy.", "Without a U, this fit gave KCuF₃ five times its measured temperature, so with spins on Cu its temperatures may be far too high.", "The Curie–Weiss temperature is much rougher than an ordering temperature, and can have the wrong sign where couplings compete.", "A coupling's neighbours are the number of such pairs that an atom of its first site has, on average.", "With the same couplings, quantum spins S would have mean-field and Curie–Weiss temperatures (S + 1)/S times as large as these classical ones.", "With a U the couplings and magnons may still be too strong. Classical spins order too low, which can hide that in the temperature.", "The remaining notes are on the crystal's structure and ground state.", "In our tests on ten oxides and oxychlorides of divalent Cu, the gap in r²SCAN with a U missed measured ones by 0.4 eV on average, and was from 1.0 too narrow to 0.4 too wide.", "r²SCAN+U can choose the wrong magnetic order, or give one to a crystal that really has none."], "caution": "The crystal's structure or ground state is in some doubt; see the notes after the results.", "values": {"neel_temperature_K": 14, "mean_field_temperature_K": 30, "curie_weiss_temperature_K": -27, "model_keeps_the_order": true, "magnon_bandwidth_meV": 17, "fastest_magnon_speed_km_per_s": 8.9, "slowest_magnon_speed_km_per_s": 1.8, "mean_spins_with_what_they_induce_μB": {"Cu": 1.0}, "chief_couplings": [{"pair": "Cu–Cu", "distance_Å": 3.84, "neighbours": 1, "spins": "parallel", "J_meV": -0.18}, {"pair": "Cu–Cu", "distance_Å": 4.26, "neighbours": 1, "spins": "parallel", "J_meV": -0.06}, {"pair": "Cu–Cu", "distance_Å": 4.28, "neighbours": 1, "spins": "opposed", "J_meV": -0.02}, {"pair": "Cu–Cu", "distance_Å": 5.12, "neighbours": 1, "spins": "parallel", "J_meV": -0.26}, {"pair": "Cu–Cu", "distance_Å": 5.23, "neighbours": 1, "spins": "opposed", "J_meV": -3.66}, {"pair": "Cu–Cu", "distance_Å": 5.57, "neighbours": 2, "spins": "parallel", "J_meV": 0.44}, {"pair": "Cu–Cu", "distance_Å": 6.16, "neighbours": 2, "spins": "opposed", "J_meV": -1.78}, {"pair": "Cu–Cu", "distance_Å": 6.54, "neighbours": 1, "spins": "opposed", "J_meV": -0.2}, {"pair": "Cu–Cu", "distance_Å": 7.52, "neighbours": 1, "spins": "opposed", "J_meV": -0.05}]}, "structure": {"cell": {"a": 5.572, "b": 6.255, "c": 6.157, "alpha": 72.27, "beta": 87.99, "gamma": 70.84}, "sites": [["Ba", "1a", 0, 0, 0], ["Cu", "2i", 0.2259, 0.3332, 0.3181], ["As", "2i", 0.3283, 0.4168, 0.7816], ["O", "2i", 0.1166, 0.6944, 0.7327], ["O", "2i", 0.2206, 0.2683, 0.6391], ["O", "2i", 0.3367, 0.2406, 0.0558], ["O", "2i", 0.3704, 0.5903, 0.2679]], "relaxed_in": "r²SCAN+U (U = 3 eV on Cu)", "starting_structure": "a calculated one from the Open Quantum Materials Database"}, "ground_state": {"method": "r²SCAN+U", "program": "dft", "energy_above_hull_meV_per_atom": 26, "magnetic_order": "antiferromagnetic"}, "notes_on_the_results": {"notes": ["They are fitted to E = −Σ J e·e over pairs of unit vectors, so a positive J favours parallel spins. There are 13 couplings, out to 7.5 Å, which take in those of longer bonds. Of the couplings, 4 are too small to tell from none, and taken as none. The fit misses the energies by 0.01 meV per spin, where those energies span 8.1 meV per spin.", "All of one atom's couplings add up to: Cu +7.85 meV. In such a sum each counts as positive where it favours this order. In the model, parallel spins lie 7.5 meV per spin above this order, with the structure held.", "In the model this order is stable against every small turn, so no spiral, canting or other order lies lower.", "The remaining notes are on the crystal's structure and ground state.", "The crystal's relaxation moved far from the starting structure.", "The crystal lies 26 meV per atom above another structure of this formula, a measured one (COD 2002702) in space group P2_1/c."]}, "run_times": {"this_property": ["r²SCAN+U single point, 22 runs (26 atoms, spin-polarised): from 14 s to 34 s (both of those: 32 k-points) on 16 vCPUs (Intel Xeon), summing to 8.0 min.", "r²SCAN+U single point, 2 runs (13 atoms, 48 k-points, spin-polarised): 39 to 56 s each on 4 vCPUs (Intel Xeon).", "UppASD, classical Heisenberg Monte Carlo temperature scan with the model's ground state and spin waves (4 spins and 22 couplings per cell, supercells of some thousands of spins): 11 s on 16 vCPUs (Intel Xeon).", "Together these used 2.3 vCPU-hours."]}}